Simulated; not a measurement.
{"formula": "Ca2ZnN2", "space_group": "I4/mmm", "property": "point defect", "of": {"defect": "Tm on Ca's site"}, "method": {"name": "r²SCAN supercell at one k-point, searched from several starting structures in PBEsol, corrected for its size, and set against HSE06's band edges, with the 4f electrons of Tm held in the core, as many as Tm³⁺ has", "program": "VASP 6.6.1, with our DFT code for the band edges and the permittivity, and pydefect 0.10.1 for the correction", "known_error": "This sort of defect wasn't checked systematically, but donors' levels deeper than 0.1 eV were 0.4 eV from measured ones on average, and anion vacancies' 0.6 eV; any level at which the 4f shell of Tm gains or loses an electron is missing, and so is any charge that needs one; formation energies were 0.5 eV off for Schottky and Frenkel pairs, nearly all in halides, and a like calculation of neutral oxygen vacancies was 0.8 eV off."}, "notes": ["Charges from +1 to −1 were calculated, in a supercell of 60 atoms whose images lie 10.1 Å apart. There, at one mean-value k-point, away from Γ, VASP relaxed ten defect structures with PBEsol, and then, with r²SCAN, the best at each charge that the defect held. A relaxation stops, often at its first step in the second functional, once it is predicted to gain under 4 meV more in the first or 8 meV in the second, and that gain is counted. One that runs out of steps may have up to 50 meV left. The size correction (after Kumagai and Oba) uses a static permittivity of 14.0 to 14.1 by axis.", "Only the nearest neighbours are listed, so longer bonds may be left out."], "caution": "Some of these results are doubtful; see the notes after them.", "values": {"host_band_gap_eV": 1.65, "stable_charges": [1, 0], "further_charges_may_be_stable": true, "transition_levels": [{"charges": "+1/0", "above_valence_band_eV": 1.47, "below_conduction_band_eV": 0.18}], "formation_energy_with_fermi_level_at_valence_band_top_eV": {"+1": -0.47, "0": 1.0}, "formation_energy_with_fermi_level_in_mid_gap_eV": 0.35, "growth_for_these_energies": {"favours_the_defect": "most", "chemical_potentials_from_elements_at_0_K_eV": {"Tm": -3.24, "Ca": -1.08}, "in_equilibrium_with": ["N₂ gas at 1000 K and 1 bar", "solid Ca₄Zn₅₁ from the Materials Project", "solid TmN from the Materials Project"]}, "unpaired_electrons_outside_4f_shells": {"+1": 0, "0": 1}}, "structure": {"cell": {"a": 3.571, "c": 12.503}, "sites": [["Ca", "4e", 0, 0, 0.3369], ["Zn", "2a", 0, 0, 0], ["N", "4e", 0, 0, 0.1456]], "relaxed_in": "r²SCAN", "starting_structure": "a measured one from the Crystallography Open Database"}, "ground_state": {"method": "r²SCAN", "program": "our DFT code", "energy_above_hull_meV_per_atom": 0, "magnetic_order": "none"}, "notes_on_the_results": {"notes": ["Aligned by the mean electrostatic potential, HSE06's valence-band top lies 0.48 eV below r²SCAN's, and its conduction-band bottom 0.15 eV above r²SCAN's, whose gap is 1.01 eV with the supercell's settings. Unless it is said below, a deep level stays put while those edges move, so its depth changes by that edge's shift.", "At a charge of 0 the electron has a wide orbital made of the band's own states, so that electron's energy is counted from the conduction-band bottom, and moves with it from r²SCAN to HSE06.", "At a charge of +1, it has 5 N at 2.17 to 2.42 Å, where Ca had 5 N at 2.39 to 2.53 Å. At a charge of 0, with one unpaired electron, it has 5 N at 2.24 to 2.43 Å, where Ca had 5 N at 2.39 to 2.53 Å.", "The following capture's numbers are only for information, and aren't settled, since a carrier has a wide orbital, which so small a cell confines. At a charge of 0 the defect can capture a hole from the valence-band top, which frees 1.47 eV. The atoms then move, by 1.5 amu^½ Å in mass-weighted distance, and give 0.33 eV to phonons, so the emission peaks at 1.14 eV. Of that relaxation, 0.18 eV is the correction for the cell's size, mostly for the ions' polarisation beyond it. The motion and its forces are only those within the cell. By the forces that set off that motion, the phonons' mean energy is 52 meV, and so the Huang–Rhys factor is 6.4. That makes the band 0.31 eV wide at half its height in the cold, and 0.35 eV at 300 K. The two states' parabolas cross 0.98 eV up, which is the classical barrier to capture without light. Any error in HSE06's gap passes into these energies.", "The 4f electrons of Tm are held in the core, so any band edge, level or trapping that they would bring is left out. At a charge of −1 the extra electrons spread widely from each of the search's usual starting structures that settled in PBEsol, whose conduction band lies too low. So four distorted starting structures were relaxed again at a k-point where that band lies 0.18 eV higher. None gave a settled structure with those electrons localised in the gap. A DX centre isn't ruled out.", "N₂ is taken as no richer than at 1000 K and 1 bar, and all else is at 0 K. With the Fermi level less than 0.47 eV above the valence-band top its energy is below zero, so it would form until it had pushed the Fermi level back.", "The remaining notes are on the crystal's structure and ground state.", "At its size, the gap in r²SCAN is typically 20 to 40% too narrow, by our tests, and can be under half the real one."]}, "run_times": {"this_property": ["Our DFT code, r²SCAN single point (5 atoms, 147 k-points): 5 s on 4 vCPUs (AMD EPYC).", "Our DFT code, HSE06 single point with band energies (5 atoms, 243 k-points, bands at 4 k-points): 34 s on 16 vCPUs (AMD EPYC).", "Our DFT code, r²SCAN single point with band energies (5 atoms, 243 k-points, bands at 4 k-points): 5 s on 4 vCPUs (AMD EPYC).", "Our DFT code, r²SCAN DFPT Γ-point phonons, permittivity and Born charges with their ground state (5 atoms, 288 k-points, further k-points of its own for the field's response): 30 s on 4 vCPUs (Intel Xeon 6975P-C).", "pydefect, finite-size charge corrections, 11 runs: 2 to 3 s each on 4 vCPUs (Intel Xeon), summing to 25 s.", "Its runs, timed or not, include those on the perfect crystal, and any on an element, but not those behind its hull of competing phases."]}}